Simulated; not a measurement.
{"fragment": "Al(CH3CH(CH2)CH3)2", "formula": "AlC8H18", "abbreviations": {"CH3CH(CH2)CH3": "isobutyl, C4H9"}, "face": "RuAl(110)", "about": "Part of a network of reactions for the thermal atomic layer deposition of RuAl on itself. The slab was cut from the crystal at rev-vdW-DF2's lattice (a = 2.993 Å), and is 6.3 Å thick, with its lowest 50% of atoms held and Al and Ru outermost. In rev-vdW-DF2 its surface energy is 42% above that of the lowest face that was tried, (100), at chemical potentials midway between those of the film's equilibria with its two neighbouring solids. In rev-vdW-DF2's tests of this slab with Cl, CO and an adatom, a finer k-mesh than the energies' moved an energy of adsorption by up to 0.007 eV (0.4%), a wider cell (where the site was the same) by 0.01 eV (0.6%), and more held layers by 0.05 eV (2.7%), where the percentages are of those energies' mean size. The clean slab has no moment in rev-vdW-DF2, but r²SCAN+rVV10 has a magnetic state that is 1 meV an atom lower, which isn't used.", "method": "Plane-wave PAW DFT. rev-vdW-DF2 made the structures and vibrations, from starts that learned potentials proposed, and r²SCAN+rVV10, optB88-vdW and RPBE are single points on those structures. optB88-vdW is close kin to rev-vdW-DF2, so their agreement shows little, and RPBE has no dispersion, so it binds large fragments too weakly. A star marks what is adsorbed. Each fragment is alone in its cell on a clean face, where a film that grows is crowded and rough. Energies are electronic, with no zero-point energy unless they say so. The slab is Al32Ru32, with its lowest 32 atoms held, in a cell of 1.01 nm² by 25 Å, with a dipole correction. Its k-mesh is 2×2 shifted for structures and 3×3 for energies, which are extrapolated from a Gaussian smearing of 0.2 eV. Each energy had a search for lower electronic states. rev-vdW-DF2's also tested for a magnet, and the other methods have spin only where it found one. Free molecules and solids were relaxed in rev-vdW-DF2 too, in cells and meshes of their own, and each method has one cutoff for them and the slab. Atoms count as bonded within 1.22 times the sum of their covalent radii plus 0.1 Å, and hollows of different stacking aren't told apart. Wavenumbers are with the slab held still, so by the reduced mass the stretch of a bond to one of its atoms is too low, by up to about half where that atom is much the lighter.", "search": "The learned potential PET-MAD relaxed 112 starts, which were made by docking it at random sites. It then tried 96 changes to the lowest. Another learned potential relaxed 144 more starts. DFT relaxed 5 of the proposed structures.", "known_errors": ["Against 9 binding energies of H, O and small molecules on Ru, Rh and Ir, derived from measurements, the mean absolute error was 0.33 eV (29% of the mean size) in rev-vdW-DF2, 0.49 (43%) in r²SCAN+rVV10, 0.33 (29%) in optB88-vdW and 0.29 (25%) in RPBE. In rev-vdW-DF2, all of them were too strong. RPBE's error is mostly that of NH₃ and two alkanes, which it binds too weakly or not at all. In rev-vdW-DF2, 7 differences between them of over 0.2 eV (0.61 on average) were 25% off, and 100% had the right sign. So rev-vdW-DF2 missed our pass mark (0.2 eV and 25%, with differences under 50% off and 85% right in sign). Trends between faces are barely tested. No measured case had a halogen, a precursor or a large ligand, or was on Mo or a compound.", "In all 26 whole reactions that were checked against tabulated enthalpies (of metal halides, carbonyls and RuO₄), all four methods put the way from the gaseous precursor to the film too far uphill, by a mean 1.6 to 1.9 eV a molecule (47% to 57% of the mean size). Their spread doesn't show this error, and how it's shared among the steps is unknown.", "A random 75 early fragments were searched again, about three times as hard and from another seed. In rev-vdW-DF2 that found a state over 0.1 eV lower (3% of a mean formation energy) in 6 of them, by at most 0.8 eV. The larger ones among them had had about 50 to 65 starts on PET-MAD, where later ones have 112."], "first_starts_that_became_something_else_on_PET-MAD": {"Al(CH3CH(CH2)CH3)* + CH3CH(CH2)CH3*": 1}, "formation_energy_eV": {"reaction": "Al(solid) + 8 CH4(g) → Al(CH3CH(CH2)CH3)2* + 7 H2(g)", "rev-vdW-DF2": 2.96, "r²SCAN+rVV10": 3.34, "optB88-vdW": 2.81, "RPBE": 5.69, "range": "2.88 eV, 78% of their mean size (0.53 eV without RPBE)", "signs": "agree"}, "in_rev-vdW-DF2": {"bonded": "Al to 2 Al and 2 Ru; C to 1 Ru", "bonds_to_the_slab_Å": {"Al1–Ru(s)": [2.43, 2.49], "Al1–Al(s)": [2.73, 3.09], "C15–Ru(s)": [2.31]}, "own_bonds_Å": {"Al1–C2": 1.99, "C2–C5": 1.54, "C5–C7": 1.53, "C5–C11": 1.53, "Al1–C15": 2.35, "C15–C18": 1.54, "C18–H19": 1.14, "C18–C20": 1.53, "C18–C24": 1.52}, "bader_charge_e": 0.65, "bader_charges_e": {"Al1": 1.84, "C2": -0.67, "C5": 0.08, "C7": 0.03, "C11": -0.0, "C15": -0.38, "C18": 0.08, "C20": 0.02, "C24": 0.02}, "work_function_eV": {"clean": 4.91, "with_it": 4.21}, "d_band_centre_of_the_bonded_atoms_when_clean_eV": -0.83, "largest_move_of_a_slab_atom_Å": 0.21, "wavenumbers_cm-1": "36 45 50 72 76 107 112 114 150 177 188 203 207 235 237 249 271 294 358 372 380 403 426 513 602 621 649 801 804 869 886 919 930 937 937 997 1002 1039 1047 1129 1133 1146 1146 1177 1216 1221 1247 1297 1304 1322 1341 1356 1361 1378 1396 1397 1418 1425 1428 1440 1444 1445 1447 2454 2706 2717 2847 2890 2908 2915 2922 2923 2931 2941 2971 2985 2987 2995 2996 2999 3001", "poses_and_their_eV_above_it_on_the_structures_mesh": [["Al to 2 Al and 2 Ru; C to 1 Ru", 0.0], ["Al to 2 Al and 2 Ru; C to 1 Ru; H to 1 Ru", 0.01], ["Al to 1 Al and 2 Ru; C to 1 Ru; H to 1 Ru", 0.02], ["Al to 2 Al and 2 Ru; C to 1 Ru", 0.18]], "structure_Å": "Al1 0.00 0.00 1.96; C2 -0.15 0.93 3.71; H3 0.75 0.63 4.29; H4 -1.01 0.51 4.27; C5 -0.25 2.46 3.66; H6 0.47 2.84 2.89; C7 0.15 3.10 5.00; H8 -0.52 2.77 5.80; H9 0.11 4.20 4.95; H10 1.18 2.80 5.28; C11 -1.65 2.94 3.26; H12 -1.93 2.59 2.23; H13 -1.71 4.04 3.27; H14 -2.42 2.54 3.94; C15 -0.54 -2.26 2.36; H16 0.29 -2.98 2.32; H17 -0.22 -1.64 3.24; C18 -1.81 -2.99 2.85; H19 -2.30 -3.52 1.97; C20 -1.45 -4.10 3.84; H21 -0.76 -4.83 3.38; H22 -2.35 -4.64 4.17; H23 -0.96 -3.67 4.73; C24 -2.85 -2.04 3.44; H25 -2.47 -1.60 4.38; H26 -3.78 -2.58 3.67; H27 -3.10 -1.22 2.75; Al(s) -1.52 0.96 -0.10; Al(s) 1.92 -1.42 -0.01; Ru(s) 1.12 1.05 -0.01; Ru(s) -0.69 -1.51 0.18"}, "run_times": ["a search for a fragment's poses with the learned potential PET-MAD (91 atoms): 623 s on 16 vCPUs (AMD EPYC).", "relaxations with a learned potential, and not DFT (91 atoms): 32 s on one shared H100.", "rev-vdW-DF2 relaxation of a slab, 6 runs (64 to 91 atoms): 22 to 433 s each on 16 vCPUs (AMD EPYC, Intel Xeon).", "rev-vdW-DF2 single point on a slab, with a search for lower electronic states, 4 runs (64 to 91 atoms): 15 to 615 s each on 16 vCPUs (AMD EPYC, Intel Xeon).", "r²SCAN+rVV10 single point on a slab, with a search for lower electronic states, 2 runs (64 to 91 atoms): 82 to 202 s each on 16 vCPUs (AMD EPYC, Intel Xeon).", "optB88-vdW single point on a slab, with a search for lower electronic states, 2 runs (64 to 91 atoms): 29 to 128 s each on 16 vCPUs (AMD EPYC, Intel Xeon).", "RPBE single point on a slab, with a search for lower electronic states, 2 runs (64 to 91 atoms): 24 to 103 s each on 16 vCPUs (AMD EPYC, Intel Xeon).", "rev-vdW-DF2 force constants of an adsorbate by finite differences in the DFT code, 5 runs (91 atoms): 244 to 633 s each on 16 vCPUs (AMD EPYC, Intel Xeon)."]}